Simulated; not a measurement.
{"formula": "Ag3SbSe2S2", "space_group": "C2", "property": "point defect", "of": {"defect": "N on S's site"}, "method": {"name": "r²SCAN+rVV10 supercell at one k-point, searched from several starting structures in PBEsol, corrected for its size, and set against HSE06's band edges", "program": "VASP 6.6.1, with our DFT code for the band edges and the permittivity, and pydefect 0.10.1 for the correction", "known_error": "Twenty-four acceptors' levels were 0.26 eV from measured ones on average, and mostly too deep; formation energies were 0.5 eV off for Schottky and Frenkel pairs, nearly all in halides, and a like calculation of neutral oxygen vacancies was 0.8 eV off."}, "notes": ["Charges from +1 to −1 were calculated, in a supercell of 48 atoms whose images lie 10.7 Å apart. There, at one mean-value k-point, away from Γ, VASP relaxed ten defect structures with PBEsol, and then, with r²SCAN+rVV10, the best at each charge that the defect held. A relaxation stops, often at its first step in the second functional, once it is predicted to gain under 4 meV more in the first or 8 meV in the second, and that gain is counted. One that runs out of steps may have up to 50 meV left. The size correction (after Kumagai and Oba) uses a static permittivity of 10.7 to 14.6 by axis.", "N₂ is taken as no richer than at 1000 K and 1 bar, and all else is at 0 K.", "Only the nearest neighbours are listed, so longer bonds may be left out.", "The remaining notes are on the crystal's structure and ground state.", "r²SCAN+rVV10 puts Cu's and Ag's filled d levels too high, so such a compound's gap is typically 0.6 to 1.1 eV too narrow, and can close."], "caution": "Some of these results are doubtful; see the notes after them.", "structure": {"cell": {"a": 12.639, "b": 5.698, "c": 6.149, "beta": 118.61}, "sites": [["Ag", "2a", 0, 0, 0], ["Ag", "4c", 0.2191, 0.3434, 0.2694], ["Sb", "2b", 0, 0.4438, 0.5], ["Se", "4c", 0.1435, 0.169, 0.8354], ["S", "4c", 0.1099, 0.6717, 0.3511]], "relaxed_in": "r²SCAN+rVV10", "starting_structure": "a calculated one from the Open Quantum Materials Database"}, "values": {"host_band_gap_eV": 1.08, "stable_charges": [1, -1], "transition_levels": [{"charges": "+1/-1", "above_valence_band_eV": 0.41, "below_conduction_band_eV": 0.67}], "formation_energy_with_fermi_level_at_valence_band_top_eV": {"+1": 3.4, "0": 3.98, "-1": 4.23}, "formation_energy_with_fermi_level_in_mid_gap_eV": 3.69, "growth_for_these_energies": {"favours_the_defect": "most", "chemical_potentials_from_elements_at_0_K_eV": {"N": -1.03, "S": -0.11}, "in_equilibrium_with": ["the phases into which the crystal would decompose, in its place", "N₂ gas at 1000 K and 1 bar", "solid AgSe₂ (structure by analogy)", "solid AgSbSe₂ (structure by analogy)", "solid Ag₂Se from the Materials Project", "solid AgSbS₂ from the Materials Project"]}}, "ground_state": {"method": "r²SCAN+rVV10", "program": "our DFT code", "energy_above_hull_meV_per_atom": 42, "magnetic_order": "none"}, "notes_on_the_results": {"notes": ["Aligned by the mean electrostatic potential, HSE06's valence-band top lies 0.38 eV below r²SCAN+rVV10's, and its conduction-band bottom 0.17 eV above r²SCAN+rVV10's, whose gap is 0.53 eV with the supercell's settings. These values leave out spin–orbit coupling, which hardly changes the ground state's gap. Unless it is said below, a deep level stays put while those edges move, so its depth changes by that edge's shift.", "The level (+1/−1) takes more than one electron at once (negative U), and there the charge 0 lies 0.17 eV higher.", "At a charge of −1, it has 1 Sb at 1.95 Å and 3 Ag at 2.20 to 2.29 Å, where S had 1 Sb at 2.38 Å and 3 Ag at 2.50 to 2.69 Å. At a charge of +1, it has 1 S at 1.60 Å, 1 Sb at 2.16 Å and 1 Ag at 2.29 Å, where S had 1 Sb at 2.38 Å and 3 Ag at 2.50 to 2.69 Å (of which 2 Ag are now 3.34 to 3.90 Å away), and lies 0.7 Å off the site, and one S atom has moved 1.9 Å towards the defect's site.", "These energies put the crystal 42 meV per atom above its competing phases of other formulas, so it is taken as level with them, which narrows the chemical potentials' range or fixes them.", "The following capture's numbers are only for information, and aren't settled, since its level may in truth be shallow. At a charge of 0 the defect can capture an electron from the conduction-band bottom, which frees 0.83 eV. The atoms then rearrange, by 24.7 amu^½ Å in mass-weighted distance, and give 1.10 eV to phonons, which is more than that, so it gives off no light. An atom moves by 1.5 Å or more, so that distance is too long if a like site lies nearer. By the forces that set off that motion, the phonons' mean energy is 24 meV, and so the Huang–Rhys factor is 45. The two states' parabolas cross 0.02 eV up, which is the classical barrier to capture without light. Any error in HSE06's gap passes into these energies. This capture is at the level (0/−1), 0.24 eV above the valence-band top and 0.83 eV below the conduction-band bottom. That isn't among the levels above, since the state at a charge of 0 misses being stable by 0.17 eV where it comes nearest. In that state, with one unpaired electron and 57% of the atoms' spin on one N and one S, it has 1 S at 1.62 Å, 1 Sb at 2.11 Å and 1 Ag at 2.32 Å, where S had 1 Sb at 2.38 Å and 3 Ag at 2.50 to 2.69 Å (of which 2 Ag are now 3.32 to 3.90 Å away), and lies 0.7 Å off the site, and one S atom has moved 1.9 Å towards the defect's site.", "The remaining notes are on the crystal's structure and ground state.", "The crystal's relaxation moved far from the starting structure."]}, "run_times": {"this_property": ["Our DFT code, r²SCAN single point, 2 runs (8 atoms): 22 s (200 k-points) and 46 s (48 k-points) on 4 vCPUs.", "Our DFT code, r²SCAN single point with band energies (8 atoms, 120 k-points, bands at 172 k-points): 19 s on 16 vCPUs (AMD EPYC).", "Our DFT code, r²SCAN single point with band energies (8 atoms, 120 k-points, bands at 5 k-points): 25 s on 4 vCPUs (AMD EPYC).", "Our DFT code, HSE06 single point with band energies (8 atoms, 75 k-points, bands at 2 k-points): 96 s on 16 vCPUs (AMD EPYC).", "Our DFT code, r²SCAN single point with band energies (8 atoms, 5×5×5 k-mesh, bands at 4 k-points): 16 s on 4 vCPUs (AMD EPYC).", "Our DFT code, r²SCAN DFPT Γ-point phonons, permittivity and Born charges with their ground state (8 atoms, 200 k-points, further k-points of its own for the field's response): 2.3 min on 16 vCPUs (AMD EPYC).", "pydefect, finite-size charge corrections, 11 runs: 2 to 4 s each on 4 vCPUs (AMD EPYC), summing to 32 s.", "Its runs, timed or not, include those on the perfect crystal, and any on an element, but not those behind its hull of competing phases."]}}